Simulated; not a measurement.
{"formula": "Fe2RhIr", "space_group": "P4/mmm", "property": "electric field gradients and quadrupole couplings", "method": {"name": "r²SCAN", "program": "dft", "known_error": "These runs use the DFT code's usual PAW data, as the ground state did."}, "notes": ["The gradients are for atoms at rest. Vzz is the tensor's principal value of largest size. A coupling is the size of eQVzz/h, for the isotope's tabulated quadrupole moment Q (Stone, IAEA, INDC(NDS)-0833, 2021).", "Spin–orbit coupling is left out, which can move the gradients at and beside Ir. In our tests it moved some heavy elements' by next to nothing, and Bi's in Bi₂Se₃ by over half.", "The gradients are those of the magnetic state, whose order, uneven filling of the orbitals or slight distortion can give a site a gradient or an asymmetry that the structure's symmetry forbids. Where it makes a site's atoms differ, the largest is given. An NQR line leaves out the hyperfine field of that order, which would split it.", "The remaining notes are on the crystal's structure and ground state.", "r²SCAN puts the magnetic metals Cr, Fe and Co too low in energy beside many of their compounds, so one that has been made can seem unstable, most of all where that element is among its competing phases.", "r²SCAN can give a metal moments that are too large, or that the real one lacks, and can choose the wrong order."], "caution": "Some of these results are doubtful; see the notes after them.", "values": {"sites": {"Fe": {"Vzz_1e21_V_per_m2": 1.67, "asymmetry": 0.82}, "Rh": {"Vzz_1e21_V_per_m2": -0.58, "asymmetry": 0.0}, "Ir": {"Vzz_1e21_V_per_m2": 0.88, "asymmetry": 0.0, "Vzz_axis": "along c", "isotope": "191Ir", "quadrupole_coupling_size_MHz": 17.4, "highest_NQR_line_MHz": 8.72}}}, "structure": {"cell": {"a": 4.22, "c": 2.985}, "sites": [["Fe", "2e", 0, 0.5, 0.5], ["Rh", "1a", 0, 0, 0], ["Ir", "1c", 0.5, 0.5, 0]], "relaxed_in": "r²SCAN", "starting_structure": "a calculated one from the Alexandria database"}, "ground_state": {"method": "r²SCAN", "program": "dft", "energy_above_hull_meV_per_atom": 6, "magnetic_order": "antiferromagnetic"}, "notes_on_the_results": {"notes": ["By Löwdin's projections in the DFT code, Ir's d orbitals hold 8.15 electrons, and dxy + dx²−y² − (dxz + dyz)/2 − dz² is +0.03, with z along the axis of Vzz. These counts move charge from anions to cations, so they compare only between sites with like neighbours, and to about 0.03 electron. A positive imbalance makes Vzz more positive, but uneven p orbitals, which aren't counted, often outweigh it.", "The gradient at Ir is less sure than the known error says.", "At Fe and Rh, a coarser mesh of k-points may change the gradient by up to a quarter, or by 0.04 × 10²¹ V/m² where it is small.", "Where the asymmetry is near 1, Vzz's sign and axis say little.", "The remaining notes are on the crystal's structure and ground state.", "The crystal's relaxation moved far from the starting structure.", "The crystal's relaxation began in space group Cmmm with 4 atoms in the primitive cell, and ended within 0.03 Å of the higher symmetry of space group P4/mmm."]}, "run_times": {"this_property": ["r²SCAN single point with electric field gradients (8 atoms, 3,600 k-points, spin-polarised): 87 s on 16 vCPUs (Intel Xeon).", "r²SCAN single point with electric field gradients on a coarser k-mesh as a check (8 atoms, 1,694 k-points, spin-polarised): 56 s on 16 vCPUs (Intel Xeon).", "r²SCAN single point (8 atoms, 810 k-points, spin-polarised): 33 s on 16 vCPUs (Intel Xeon).", "Together these used 47 vCPU-minutes."]}}